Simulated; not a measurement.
{"formula": "Ni2FeSe4", "space_group": "C2/m", "property": "phonon-limited electrical resistivity", "method": {"name": "An attempt at harmonic phonons and their coupling to each spin's electrons by linear response in PBEsol, without spin–orbit coupling, and then at the Boltzmann equation with the spins held as they came out, whose result our own script scales to the converged plasma energies", "program": "dft"}, "notes": ["Magnons and disorder of the spins are left out. They add to the resistivity and mix the two spins' currents, the more so the nearer the ordering temperature is, which isn't calculated here.", "These numbers are for spins that are held in order, which can itself make directions differ. If the real crystal orders only below 300 K, or not at all, then at 300 K its current isn't polarised, and any disordered moments may scatter more than the phonons do.", "It's in PBEsol since we don't run r²SCAN's linear response on magnets.", "The remaining notes are on the crystal's structure and ground state.", "A real form can lie above another if it is made at high pressure or temperature. DFT can also misrank two forms, as r²SCAN puts rutile above anatase, and hcp Co above bcc.", "A non-collinear magnetic order, of which none was calculated, may be lower.", "Without a U, r²SCAN can turn an insulating sulfide or selenide with moments into a metal, as r²SCAN did GaV₄S₈ in our tests, though most such metals had no gap in HSE06 either.", "r²SCAN can give a metal moments that are too large, or that the real one lacks, and can choose the wrong order."], "caution": "Some of these results are doubtful; see the notes after them.", "structure": {"cell": {"a": 12.672, "b": 3.609, "c": 6.26, "beta": 119.18}, "sites": [["Ni", "4i", 0.2585, 0, 0.2729], ["Fe", "2a", 0, 0, 0], ["Se", "4i", 0.1265, 0, 0.4556], ["Se", "4i", 0.3646, 0, 0.0295]], "relaxed_in": "r²SCAN", "starting_structure": "a calculated one from the Materials Project"}, "values": {"resistivity_300K_microohm_cm": null}, "ground_state": {"method": "r²SCAN", "program": "dft", "energy_above_hull_meV_per_atom": 48, "magnetic_order": "ferrimagnetic"}, "notes_on_the_results": {"notes": ["No value is given. PBEsol loses or turns 83% of its moments, so the response would be of another state than the ground state's. Either state may be the real one.", "The run's numbers follow all the same. They may be far off.", "The DFT code relaxed the crystal again in PBEsol, starting from the ground state's magnetic order, where its volume is 12.5% smaller, its cell's proportions change by 9% and its atoms move by up to 0.15 Å. The moments within its atoms' spheres are 87% below the ground state's, and its net moment is 0.66 μB per formula unit, against the ground state's 1.77. Linear response gave its harmonic phonons and their coupling to each spin's electrons, on a mesh that stands for a supercell 12 Å wide.", "With the spins held as they came out, the Boltzmann equation gives a perfect crystal 60.4 μΩ cm from phonons at 300 K, as the inverse of its mean conductivity. Its principal values are 52.8, 58.0 and 74.4. The mean free path, weighted by the current, is 3.05 nm.", "Carriers, in PBEsol: those of the majority spin have a plasma energy of 2.52 eV and 0.27 states per eV per atom, with λ = 0.49 and λ_tr = 0.52. Those of the minority have a plasma energy of 2.53 eV and 0.44 states per eV per atom, with λ = 0.91 and λ_tr = 1.00. λ_tr counts each collision by how much it turns the current.", "By Ziman's formula, each spin's conductivity goes as its plasma energy squared over λ_tr. If only phonons scatter, and no collision flips a spin, the current's spin polarisation is then +31% in the mean over directions, and runs from +20% to +47% with the direction.", "By Drude's formula, the resistivity is scaled from the plasma energies on the Fermi surface's mesh to the converged ones. On half as many points along each axis of that mesh, it differs by up to 3%. For any spin that carries much of the current, the full mesh's density of states is within 3% of the converged one. The phonons' own mesh wasn't refined. At q = (0, 0, 0.5), q = (0.5, 0.5, 0) and q = (1, 0, −0.5) in the reciprocal axes of the cell that is given, where a distortion would double the primitive cell, the phonons are merely interpolated, so an instability there could be missed.", "The remaining notes are on the crystal's structure and ground state.", "Another structure of this formula, one built by analogy in space group Fd-3m, lies 44 meV per atom below the crystal."], "on_the_method": {"known_error": "It leaves out magnons and disorder of the spins, and in our tests it gave 0.24 to 0.79 times the measured resistivities of seven magnets that are ordered at 300 K, and Fe's current a polarisation of 21%, against 77% measured in a film (arXiv:2412.20531). Those runs had passed the checks that this one failed."}}, "run_times": {"this_property": ["PBEsol single point (7 atoms, 64 k-points, spin-polarised): 9 s on 4 vCPUs (Intel Xeon).", "PBEsol single point (7 atoms, 784 k-points, spin-polarised): 22 s on 16 vCPUs (Intel Xeon).", "PBEsol relaxation, 2 runs (7 atoms, spin-polarised): 7 s (384 k-points, 3 steps) and 14 s (288 k-points, 11 steps) on 16 vCPUs (AMD EPYC).", "PBEsol DFPT electron–phonon coupling with its ground state and Boltzmann resistivity (7 atoms, 432 k-points, 16-point q-mesh, 8,192-point fine k- and q-mesh, spin-polarised): 2.1 h on 60 vCPUs (Intel Xeon).", "Together these used 126 vCPU-hours."]}}